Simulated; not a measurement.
{"formula": "BaB2Se4", "space_group": "Cc", "property": "point defect", "of": {"defect": "interstitial Se"}, "method": {"name": "r²SCAN+rVV10 supercell at one k-point, searched from several starting structures in PBEsol, corrected for its size, and set against HSE06's band edges", "program": "VASP 6.6.1, with our DFT code for the band edges and the permittivity, and pydefect 0.10.1 for the correction", "known_error": "This sort of defect wasn't checked systematically, but donors' levels deeper than 0.1 eV were 0.4 eV from measured ones on average, and anion vacancies' 0.6 eV, and localised holes were up to 0.8 eV too deep; formation energies were 0.5 eV off for Schottky and Frenkel pairs, nearly all in halides, and a like calculation of neutral oxygen vacancies was 0.8 eV off."}, "notes": ["Charges from +2 to −2 were calculated, in a supercell of 56 atoms whose images lie 11.7 Å apart. There, at one mean-value k-point, away from Γ, VASP relaxed 17 defect structures with PBEsol, and then, with r²SCAN+rVV10, the best at each charge that the defect held. A relaxation stops, often at its first step in the second functional, once it is predicted to gain under 4 meV more in the first or 8 meV in the second, and that gain is counted. One that runs out of steps may have up to 50 meV left. The size correction (after Kumagai and Oba) uses a static permittivity of 9.0 to 10.7 by axis.", "The remaining notes are on the crystal's structure and ground state.", "The gap in r²SCAN+rVV10 is typically 20 to 30% too narrow, by our tests."], "caution": "Some of these results are doubtful; see the notes after them.", "values": {"host_band_gap_eV": 2.92, "stable_charges": [2, 0, -1, -2], "transition_levels": [{"charges": "+2/0", "above_valence_band_eV": 0.52, "below_conduction_band_eV": 2.4}, {"charges": "0/-1", "above_valence_band_eV": null, "below_conduction_band_eV": null}, {"charges": "-1/-2", "above_valence_band_eV": 2.4, "below_conduction_band_eV": 0.53, "kind": "hole localised at the defect"}], "formation_energy_with_fermi_level_at_valence_band_top_eV": {"+2": -0.17, "+1": 0.55, "0": 0.87, "-1": 3.02, "-2": 5.42}, "formation_energy_with_fermi_level_in_mid_gap_eV": 0.87, "growth_for_these_energies": {"favours_the_defect": "most", "chemical_potentials_from_elements_at_0_K_eV": {"Se": -0.12}, "in_equilibrium_with": ["solid Ba₂B₄Se₁₃ from the Materials Project"]}, "opposite_growth": {"chemical_potentials_from_elements_at_0_K_eV": {"Se": -0.17}, "in_equilibrium_with": ["solid BSe from our own calculations", "solid Ba₇B₄Se₁₃ from the Materials Project"], "adds_to_formation_energy_eV": 0.05}, "unpaired_electrons": {"+2": 0, "0": 0, "-1": 1, "-2": 0}, "capture_of_a_carrier": {"charge_before": 2, "captures": "electron", "zero_phonon_line_eV": 2.21, "relaxation_energy_eV": 0.86, "mean_phonon_energy_meV": 27, "huang_rhys_factor": 31.5, "classical_barrier_to_nonradiative_capture_eV": 0.53, "emission_peak_if_radiative_eV": 1.35, "emission_width_at_300_K_eV": 0.52}}, "structure": {"cell": {"a": 6.927, "b": 16.517, "c": 6.38, "beta": 112.34}, "sites": [["Ba", "4a", 0, 0.1556, 0], ["B", "4a", 0.0821, 0.4798, 0.9101], ["B", "4a", 0.3109, 0.1352, 0.588], ["Se", "4a", 0.105, 0.2191, 0.5301], ["Se", "4a", 0.2712, 0.4854, 0.7311], ["Se", "4a", 0.3088, 0.0475, 0.7906], ["Se", "4a", 0.4904, 0.1399, 0.4133]], "relaxed_in": "r²SCAN+rVV10", "starting_structure": "a guess, made by putting other elements into another crystal's structure, and relaxing or resizing it with learned potentials"}, "ground_state": {"method": "r²SCAN+rVV10", "program": "our DFT code", "energy_above_hull_meV_per_atom": 0, "magnetic_order": "none"}, "notes_on_the_results": {"notes": ["Aligned by the mean electrostatic potential, HSE06's valence-band top lies 0.29 eV below r²SCAN+rVV10's, and its conduction-band bottom 0.24 eV above r²SCAN+rVV10's, whose gap is 2.39 eV with the supercell's settings. Unless it is said below, a deep level stays put while those edges move, so its depth changes by that edge's shift.", "The level (+2/0) takes more than one electron at once (negative U), and there the charge +1 lies 0.20 eV higher. The level (0/−1) isn't settled, since if the localised hole comes out too deep, it comes out too near the valence band. The crossing (0/−2) doesn't depend on that, and lies 2.27 eV above the valence-band top. At the level (−1/−2) the hole is localised on a pair of Se that were 3.02 Å apart. Its energy is taken from the orbital that it empties, in the distorted cell with that orbital filled, since r²SCAN would spread it out, and moves with the valence-band top from r²SCAN to HSE06.", "At a charge of −2, it has 1 B at 1.99 Å, and one Se atom has moved 1.2 Å away from it. At a charge of 0, it has 1 B at 2.06 Å and 1 Se at 2.47 Å. At a charge of +2, it has 2 Se at 2.43 to 2.54 Å. At a charge of −1 the defect has the localised hole. It is shared by two Se, which close from 3.02 to 2.76 Å and hold 37% and 26% of its orbital.", "From its element at 0 K, whatever else that would form, it costs 0.12 eV less.", "At a charge of +2 the defect can capture an electron from the conduction-band bottom, which frees 2.21 eV. The atoms then move, by 9.1 amu^½ Å in mass-weighted distance, and give 0.86 eV to phonons, so the emission peaks at 1.35 eV. Of that relaxation, 0.13 eV is the correction for the cell's size, mostly for the ions' polarisation beyond it. The motion and its forces are only those within the cell. By the forces that set off that motion, the phonons' mean energy is 27 meV, and so the Huang–Rhys factor is 31. That makes the band 0.36 eV wide at half its height in the cold, and 0.52 eV at 300 K. The two states' parabolas cross 0.53 eV up, which is the classical barrier to capture without light. Any error in HSE06's gap passes into these energies. This capture is at the level (+2/+1), 0.72 eV above the valence-band top and 2.21 eV below the conduction-band bottom. That isn't among the levels above, since the state at a charge of +1 misses being stable by 0.20 eV where it comes nearest. In that state, with one unpaired electron and 67% of the atoms' spin on two Se, it has 1 Se at 2.33 Å. Stiff modes rule the phonons' mean energy, so the Huang–Rhys factor is a lower bound. In our tests in GaN, this method's emission peaks were 0.15 to 0.9 eV too low.", "These numbers aren't settled, and are only for information. Counted from the valence-band top, the runs put the level (0/−1) at 2.15 eV.", "With the Fermi level less than 0.08 eV above the valence-band top, or less than 0.22 eV below the conduction-band bottom, its energy is below zero, so it would form until it had pushed the Fermi level back.", "The charge −1 is stable by only 0.12 eV, which is within this method's error, so it may not be stable at all. Each charge's spin was chosen at a k-point that splits degenerate levels, and in PBEsol unless another came close there, so a higher one may be the true one. Only its likeliest places were calculated, so a lower one may have been missed. Only the nearest neighbours are listed, so longer bonds may be left out. HSE06 often makes so wide a gap too narrow, by a few tenths of an eV or, in the widest, by over 2 eV, so levels may lie further from one edge or both than is given, and one just inside the true gap may be missed. The edges' error also passes into the formation energies of charged states, and of those with a shallow or localised carrier."]}, "run_times": {"this_property": ["Our DFT code, r²SCAN single point, 2 runs (14 atoms): 16 s (32 k-points) and 33 s (120 k-points) on 4 vCPUs (AMD EPYC).", "Our DFT code, r²SCAN single point with band energies (14 atoms, 32 k-points, bands at 80 k-points): 21 s on 16 vCPUs (AMD EPYC).", "Our DFT code, r²SCAN single point with band energies, 2 runs (14 atoms, 32 k-points): 22 s (bands at 15 k-points) and 26 s (bands at 25 k-points) on 4 vCPUs (AMD EPYC).", "Our DFT code, HSE06 single point with band energies (14 atoms, 32 k-points, bands at 3 k-points): 2.9 min on 16 vCPUs (AMD EPYC).", "Our DFT code, r²SCAN single point with band energies (14 atoms, 60 k-points, bands at 4 k-points): 22 s on 4 vCPUs (AMD EPYC).", "Our DFT code, r²SCAN DFPT Γ-point phonons, permittivity and Born charges with their ground state (14 atoms, 48 k-points, further k-points of its own for the field's response): 75 s on 16 vCPUs (AMD EPYC).", "pydefect, finite-size charge corrections, 25 runs: 2 to 5 s each on 4 vCPUs, summing to 64 s.", "Its runs, timed or not, include those on the perfect crystal, and any on an element, but not those behind its hull of competing phases."]}}